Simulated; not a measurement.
{"material": "amorphous Hf₉₃Mg₇ oxynitride with 23% N", "family": "amorphous high-κ oxides", "design": {"base": "Hf", "second": "Mg", "second_percent": 7, "third": null, "third_percent": 0, "fourth": null, "fourth_percent": 0, "nitrogen": 23}, "nominal_atomic_percent": {"Hf": 34.05, "Mg": 2.56, "N": 14.58, "O": 48.8}, "method": "One cell of this glass, which learned potentials quenched from the melt and DFT then relaxed. One cell's values scatter about the glass's. Springs kept the hot anions from pairing. So fast a quench leaves more disorder than a real glass has, and the composition may really crystallise or unmix. VASP then calculated the cells in r²SCAN+rVV10 at one k-point, without spin. A cell counts as relaxed if no force is over 0.15 eV/Å. A learned potential proposes how the ions follow a strain or a field, and directions in which it slides are pinned. That can leave one cell's modulus a fifth too high. The moduli are Voigt's averages, an upper bound. Neighbours are counted within 1.32 times the cation's usual distance to its three nearest anions, and their means are over the cations. The mean bond length averages each kind of bond's median. The formation energy is from the elements' crystals and molecules, whose runs had their own cutoff and k-meshes, with no correction. The electrons' responses are plain r²SCAN's. The spectrum is of independent electrons on a finer mesh, with the empty bands raised by HSE06's shift. Tauc's line is fitted where α is 30,000 to 200,000 per cm, and no gap is given where it ends well below the cells' lowest transitions. The index is at 633 nm, from ε∞ in a finite field, with that spectrum's dispersion.", "check_against_measurements": {"summary": "Against measurements on dense films and bulk glasses of oxides and oxynitrides, this method's mean error, and its root-mean-square error in a change, were: density 1% low and 5% (45 cases); Young's modulus 18% low and 21% (29 cases); index 1% high and 3% (34 cases); dielectric constant κ 3% low and 37% (76 cases); Tauc gap 13% low and 23% (31 cases, and 1 with no value). Over amorphous materials of all sorts, they were 1% high and 2% for 50 bond lengths, and 1% high and 13% for 53 coordination numbers. No formation energy or thermal conductivity was compared.", "properties": {"density": {"bar": "met", "least_change_taken_as_resolved": "12%"}, "Young's modulus": {"bar": "missed, with an error in a change of 21% (23% among films), against a bar of 11% and 64% for predicting no change", "least_change_taken_as_resolved": "26%"}, "refractive index": {"bar": "missed, with an error in a change of 4.1% among films, against a bar of 3.5% and 19% for predicting no change", "least_change_taken_as_resolved": "7%"}, "dielectric constant κ": {"bar": "missed, with an error in a change of 37% (45% among films), against a bar of 15% and 90% for predicting no change", "least_change_taken_as_resolved": "57%"}, "Tauc gap": {"bar": "missed, with an error in a change of 23%, against a bar of 9% and 39% for predicting no change", "least_change_taken_as_resolved": "26%"}, "mean bond length": {"bar": "missed, with an error in a change of 2.7% among films, against a bar of 2% and 22% for predicting no change", "least_change_taken_as_resolved": "4%"}, "mean coordination number": {"bar": "missed, with an error in a change of 13% (15% among films), against a bar of 10% and 69% for predicting no change", "least_change_taken_as_resolved": "17%"}}}, "atoms_in_the_cell": {"Hf": 33, "Mg": 2, "N": 14, "O": 47}, "density_g_per_cm3": 9.737, "mean_coordination": 6.086, "mean_bond_length_angstrom": 2.126, "formation_energy_ev_per_atom": -3.217, "static_dielectric_constant": 22.424, "refractive_index": 2.276, "tauc_gap_ev": 3.812, "electronic_dielectric_constant": 4.951, "hse06_gap_between_levels_at_gamma_ev": 3.934, "failures": ["It gave no elastic constants. They came out unstable, which this method's noise can cause."], "structure_from_the_learned_potential": {"cubic_cell_side_angstrom": 10.572, "positions_angstrom": {"Hf": [[0.42, 2.908, 1.705], [7.181, 8.073, 0.32], [0.258, 3.368, 5.643], [3.251, 8.675, 5.084], [6.702, 4.426, 0.871], [5.53, 0.739, 1.963], [3.163, 2.936, 7.307], [1.251, 5.981, 0.245], [0.912, 6.147, 6.679], [5.722, 1.204, 5.853], [10.32, 8.839, 9.916], [5.203, 10.498, 9.125], [8.751, 5.976, 8.318], [2.678, 1.128, 4.276], [3.42, 3.095, 0.898], [9.238, 5.935, 2.62], [8.335, 0.853, 7.563], [0.884, 0.403, 7.179], [1.016, 8.722, 2.49], [4.207, 7.685, 1.115], [2.238, 0.257, 10.349], [2.918, 8.021, 8.545], [6.383, 6.759, 4.006], [8.002, 2.321, 3.123], [4.765, 3.883, 3.942], [6.152, 8.355, 7.069], [8.171, 9.215, 3.061], [0.392, 3.492, 8.924], [4.759, 5.606, 9.406], [6.132, 3.082, 8.562], [2.152, 5.718, 3.461], [7.86, 4.212, 5.733], [8.551, 1.053, 0.272]], "Mg": [[9.281, 8.533, 5.743], [4.354, 5.915, 6.403]], "N": [[9.127, 3.086, 4.615], [6.903, 2.1, 1.286], [0.825, 9.78, 0.76], [4.653, 4.272, 7.742], [7.701, 7.352, 2.299], [1.61, 4.297, 7.394], [6.818, 10.32, 6.791], [5.836, 6.513, 0.373], [3.18, 6.506, 10.106], [2.521, 7.369, 6.657], [7.233, 2.552, 6.917], [9.496, 4.616, 6.978], [1.726, 3.923, 0.052], [5.054, 3.744, 10.452]], "O": [[0.586, 4.981, 2.226], [4.798, 7.071, 8.049], [9.717, 10.292, 6.475], [8.615, 4.187, 1.854], [9.345, 10.521, 9.19], [0.679, 5.274, 4.855], [3.62, 9.265, 10.221], [1.915, 1.64, 1.217], [2.283, 7.138, 1.789], [9.987, 8.929, 3.766], [6.371, 2.588, 4.377], [2.026, 1.705, 8.721], [10.364, 7.273, 1.379], [5.671, 9.366, 1.285], [10.189, 2.07, 7.469], [0.986, 7.362, 9.286], [8.41, 9.705, 0.996], [6.434, 8.953, 9.172], [1.415, 9.718, 8.682], [1.817, 7.597, 4.138], [9.531, 1.436, 2.14], [8.713, 7.528, 9.753], [2.492, 9.964, 3.17], [7.113, 0.368, 3.336], [9.953, 7.346, 7.122], [8.348, 5.816, 4.378], [4.005, 2.494, 5.421], [7.366, 4.602, 9.363], [4.641, 7.34, 3.035], [4.237, 9.499, 7.663], [7.302, 6.747, 7.197], [1.281, 2.586, 3.624], [7.032, 1.199, 9.32], [9.963, 2.406, 10.41], [4.469, 10.536, 4.771], [4.29, 1.058, 0.182], [3.416, 4.462, 2.382], [1.708, 1.924, 6.018], [7.468, 8.398, 4.809], [10.194, 5.197, 9.677], [5.045, 7.668, 5.498], [4.144, 2.006, 2.782], [2.006, 10.147, 5.71], [5.949, 5.12, 5.249], [6.095, 4.869, 2.728], [3.404, 5.078, 4.868], [4.78, 1.543, 7.829]]}}, "structure_relaxed_by_dft": {"cubic_cell_side_angstrom": 10.551, "positions_angstrom": {"Hf": [[0.406, 2.913, 1.687], [7.17, 8.063, 0.333], [0.271, 3.364, 5.608], [3.281, 8.646, 5.009], [6.708, 4.425, 0.881], [5.503, 0.737, 1.993], [3.156, 2.922, 7.284], [1.252, 5.964, 0.235], [0.919, 6.158, 6.667], [5.718, 1.202, 5.836], [10.311, 8.799, 9.857], [5.203, 10.483, 9.106], [8.727, 5.965, 8.318], [2.673, 1.12, 4.25], [3.422, 3.09, 0.896], [9.248, 5.921, 2.67], [8.336, 0.845, 7.55], [0.903, 0.39, 7.138], [1.003, 8.695, 2.472], [4.186, 7.692, 1.122], [2.232, 0.271, 10.319], [2.919, 8.014, 8.52], [6.358, 6.735, 4.014], [7.989, 2.316, 3.131], [4.743, 3.875, 3.946], [6.15, 8.34, 7.057], [8.134, 9.191, 3.081], [0.355, 3.495, 8.88], [4.755, 5.603, 9.4], [6.12, 3.07, 8.555], [2.154, 5.709, 3.449], [7.837, 4.226, 5.751], [8.543, 1.033, 0.281]], "Mg": [[9.27, 8.514, 5.715], [4.337, 5.901, 6.401]], "N": [[9.103, 3.127, 4.602], [6.885, 2.099, 1.299], [0.822, 9.748, 0.728], [4.639, 4.256, 7.734], [7.69, 7.313, 2.315], [1.598, 4.286, 7.35], [6.811, 10.305, 6.778], [5.813, 6.509, 0.403], [3.174, 6.521, 10.092], [2.539, 7.355, 6.625], [7.217, 2.533, 6.908], [9.483, 4.583, 7.001], [1.718, 3.914, 0.031], [5.064, 3.727, 10.441]], "O": [[0.602, 4.973, 2.211], [4.791, 7.064, 8.043], [9.715, 10.26, 6.445], [8.62, 4.183, 1.864], [9.327, 10.482, 9.172], [0.647, 5.292, 4.83], [3.629, 9.257, 10.19], [1.901, 1.642, 1.212], [2.275, 7.125, 1.783], [9.956, 8.91, 3.754], [6.356, 2.594, 4.376], [2.014, 1.697, 8.688], [10.346, 7.256, 1.373], [5.656, 9.342, 1.307], [10.173, 2.052, 7.426], [0.988, 7.311, 9.206], [8.396, 9.675, 1.023], [6.43, 8.93, 9.158], [1.42, 9.69, 8.653], [1.782, 7.581, 4.134], [9.515, 1.434, 2.137], [8.694, 7.507, 9.741], [2.503, 9.937, 3.12], [7.101, 0.379, 3.356], [9.918, 7.34, 7.109], [8.312, 5.832, 4.41], [4.0, 2.47, 5.408], [7.337, 4.615, 9.347], [4.569, 7.347, 3.079], [4.251, 9.483, 7.634], [7.266, 6.687, 7.17], [1.275, 2.601, 3.609], [7.025, 1.192, 9.311], [9.932, 2.392, 10.368], [4.483, 10.512, 4.701], [4.279, 1.059, 0.207], [3.426, 4.474, 2.367], [1.711, 1.913, 5.983], [7.439, 8.385, 4.826], [10.161, 5.188, 9.674], [5.042, 7.646, 5.5], [4.12, 2.02, 2.783], [2.032, 10.118, 5.668], [5.907, 5.104, 5.249], [6.091, 4.864, 2.739], [3.367, 5.048, 4.88], [4.767, 1.54, 7.819]]}}, "run_times": ["melt and quench on the learned potential PET-MAD-S 1.6 (with VASP's single points, to correct its pressure), 6 runs (95 to 98 atoms): 5,753 to 8,447 s each on 4 vCPUs (AMD EPYC).", "r²SCAN+rVV10 relaxation in VASP, 6 runs (95 to 98 atoms): 296 to 729 s each on 16 vCPUs (AMD EPYC).", "r²SCAN response to a field in VASP, 4 runs (96 to 98 atoms): 1,093 to 2,179 s each on 16 vCPUs (AMD EPYC).", "r²SCAN+rVV10 force constants in VASP, 4 runs (96 to 98 atoms): 425 to 763 s each on 16 vCPUs (AMD EPYC, Intel Xeon).", "r²SCAN+rVV10 elastic constants in VASP, 5 runs (95 to 98 atoms): 997 to 2,513 s each on 16 vCPUs (AMD EPYC).", "HSE06 levels in VASP, 4 runs (96 to 98 atoms): 196 to 354 s each on 16 vCPUs (AMD EPYC, Intel Xeon).", "r²SCAN optical spectrum in VASP, 4 runs (96 to 98 atoms): 511 to 780 s each on 16 vCPUs (AMD EPYC).", "r²SCAN+rVV10 elastic constants in VASP, with no result: 1,072 s on 16 vCPUs (AMD EPYC)."]}